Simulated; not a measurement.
{"formula": "Ta4GeC2As", "space_group": "P-6m2", "property": "relaxed structure and formation energy", "method": {"name": "r²SCAN", "program": "dft", "known_error": "On alloys and other crystals with few anions or none in our tests, it missed measured formation enthalpies by 0.05 eV per atom and volumes by 1.5% on average. Its competing phases and elements may have used any of our builds. Put on one zero, their energies agreed within 0.13 meV per atom in nine of ten, but about one magnetic run in fifty ended in another state."}, "notes": ["A learned potential took the relaxation's first steps, and DFT finished it. No distortion of lower symmetry was looked for, except any that an order of spins or orbitals brings, so the crystal may be unstable against one.", "The values with spin–orbit coupling rest on a further run, with no atom moved. All the others leave it out.", "The hull is built from a list of measured and predicted phases of these elements, in the same method. Most of those were relaxed by a learned potential and then loosely by DFT, which in a few left the potential's cell as it was.", "In our tests the cohesive energies of 22 transition metals missed by 0.4 eV per atom on average, and a compound carries its elements' errors in proportion.", "The states at the Fermi level are averaged over about 0.1 eV.", "A label such as Ta1 counts that element's sites, in the structure's order.", "Our list of phases has no other structure of this formula, so none was compared."], "values": {"formation_energy_eV_per_atom": -0.602, "energy_above_hull_meV_per_atom": 5, "cohesive_energy_eV_per_atom": 7.33, "band_gap_eV": 0.0, "states_at_fermi_level_per_eV_per_atom": 0.23, "unenhanced_sommerfeld_coefficient_mJ_per_K2_per_mol_of_atoms": 0.54, "density_g_per_cm3": 13.12, "volume_Å3_per_atom": 14.17, "magnetic_order": "none", "formation_energy_with_spin_orbit_eV_per_atom": -0.599, "band_gap_with_spin_orbit_eV": 0.0, "states_at_fermi_level_with_spin_orbit_per_eV_per_atom": 0.23, "dimensions_of_bonding": 3, "is_polar": false, "nearest_neighbours_Å": {"Ta–C": 2.21, "Ta–As": 2.65, "Ta–Ge": 2.68}, "neighbours": {"Ta1": "3 C at 2.22 Å, 3 As at 2.65 Å and 10 Ta (3 at 2.96, 6 at 3.31 and 1 at 3.68 Å) [TaC₃As₃ octahedron, angles 77 to 96°]", "Ta2": "3 C at 2.21 Å, 3 Ge at 2.68 Å and 9 Ta (3 at 2.96 and 6 at 3.31 Å)", "Ge": "6 Ta at 2.68 Å [trigonal prism]", "C": "6 Ta (3 at 2.21 and 3 at 2.22 Å)", "As": "6 Ta at 2.65 Å"}, "shortest_distances_of_other_pairs_Å": {"Ge–Ge": 3.31}, "lowest_mixture_of_other_formulas": [{"formula": "Ta6C5", "space_group": "P3_112", "share_of_atoms": 0.531, "formation_energy_eV_per_atom": -0.718, "structure_is_by_analogy": true}, {"formula": "TaAs", "space_group": "I4_1md", "share_of_atoms": 0.25, "formation_energy_eV_per_atom": -0.636, "structure_is_from": "the Materials Project"}, {"formula": "Ta10Ge6C", "space_group": "P-31m", "share_of_atoms": 0.145, "formation_energy_eV_per_atom": -0.458, "structure_is_by_analogy": true}, {"formula": "Ge", "share_of_atoms": 0.074}], "energy_above_that_mixture_meV_per_atom": 5}, "structure": {"cell": {"a": 3.307, "c": 11.968}, "sites": [["Ta", "2g", 0, 0, 0.3462], ["Ta", "2h", "1/3", "2/3", 0.1576], ["Ge", "1a", 0, 0, 0], ["C", "2i", "2/3", "1/3", 0.2514], ["As", "1d", "1/3", "2/3", 0.5]], "relaxed_in": "r²SCAN", "before_relaxation": {"source": "a calculated one from the Open Quantum Materials Database", "space_group": "P-6m2", "cell": {"a": 3.304, "c": 12.161}, "sites": [["Ta", "2g", 0, 0, 0.3462], ["Ta", "2h", "1/3", "2/3", 0.159], ["Ge", "1a", 0, 0, 0], ["C", "2i", "2/3", "1/3", 0.252], ["As", "1d", "1/3", "2/3", 0.5]]}}, "notes_on_the_results": {"notes": ["Through its 3 C and 3 As, Ta1 shares a face with 1 Ta, edges with 9 Ta, and corners with 9 Ta (Ta–C/As–Ta 138 to 180°). Through its 3 C, Ta2 shares edges with 3 Ta, and corners with 9 Ta (Ta–C–Ta 97 to 180°). That count leaves out Ge.", "The formation energy is relative to bcc Ta, diamond Ge, graphite and black As (not its usual form).", "The relaxed crystal is itself among the listed phases, one from OQMD.", "No lower state came from starting with parallel spins."]}, "run_times": {"relaxation_and_ground_state": ["The learned potential PET-MAD, first guess at the structure, which DFT may not use (8 atoms): 11 s on 4 vCPUs (AMD EPYC).", "r²SCAN single point, 5 runs (8 atoms): from 8 s (363 k-points, light settings) to 15 s (1,125 k-points) on 4 vCPUs (AMD EPYC), summing to 58 s.", "r²SCAN relaxation (8 atoms, 363 k-points, 5 steps): 14 s on 4 vCPUs (AMD EPYC).", "r²SCAN relaxation (8 atoms, 1,125 k-points, 4 steps): 10 s on 16 vCPUs (AMD EPYC).", "r²SCAN single point with band energies (8 atoms, 576 k-points, bands at 184 k-points): 28 s on 4 vCPUs (AMD EPYC).", "r²SCAN single point with density of states (8 atoms, 243 k-points, 1,944-point k-mesh for the density of states): 19 s on 4 vCPUs (AMD EPYC).", "r²SCAN+SOC single point with density of states (8 atoms, 243 k-points, 1,944-point k-mesh for the density of states): 16 s on 16 vCPUs (AMD EPYC).", "Together these used 16 vCPU-minutes."]}}